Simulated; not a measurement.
{"material": "amorphous B₂Si₂O₇ on monolayer MoS₂", "family": "amorphous insulators on monolayer channels", "design": {"channel": "MoS2", "host": "B", "guest": "Si", "share": 0.5, "nitrogen": 0}, "what": "band alignment of amorphous B₂Si₂O₇ and monolayer MoS₂, as the mean of 16 stacks", "method": "A stack is periodic, with one perfect trigonal prismatic sheet of 12 formula units between the two faces of a film of the insulator. The film was melted and quenched alone by the learned potential PET-MAD, with every mass set to 25 u, and four hydrogens on each face, which extra anions balance (two H₂O in an oxide). Restraints kept it within 21 Å, the anions apart, and each hydrogen on an anion near its face. That potential, with D3's dispersion, laid the sheet on the film and set the stack's height. Then r²SCAN+rVV10 relaxed its atoms for up to about eight steps at Γ, and r²SCAN at one other k-point lined up the sheet and the film's middle by the potentials at their atoms. The insulator's edges are medians over 6 cells of the glass alone, which PET-MAD quenched and r²SCAN relaxed. They are from PBE0 with 1/ε∞ of exact exchange, in one snapshot of PET-MAD's zero-point and 300 K vibrations. The sheet is cut from the 2H crystal, as r²SCAN+rVV10 relaxes that. Its edges are the free sheet's in HSE06, each moved as spin–orbit coupling moves r²SCAN's. The code is our DFT code, but for the crystal, the spin–orbit shifts and the glass's ε∞, which are VASP's. The optical permittivity is from r²SCAN in VASP.", "check_against_measurements": {"summary": "This method failed its check, against 20 barriers for holes by photoemission on MoS₂ and WS₂ of one or more layers. A change of insulator was 1.31 eV off (root mean square), where 0.5 was allowed and predicting no change gives 1.28. The values were 1.0 eV off, and the worst, one each of TiO₂ and ZnO, 2.5 eV. Three changes of channel on silica were 0.95 eV off, against 0.57. Six conduction edges by internal photoemission were from 0.4 eV too low to 1.4 eV too high. These figures are from before hydrogen was tethered to the anions in the melt. The channel's gap, which the barrier for electrons subtracts, is unchecked, as are the density, the permittivity and the bonds.", "properties": {}}, "caveats": ["The barriers rest on the dipoles of the film's faces, which the potential and the assumed amount of hydrogen set, and the standard errors leave that out. The potential feels no long-range field, and nothing keeps a film unpolarised. So a stack's barriers are for the film's middle, between faces whose own can differ by 2 eV. An insulator that is grown on a sheet may meet it quite differently, and its screening of the sheet's gap isn't included.", "A stack has a gap if r²SCAN gives it over 0.3 eV at its one k-point. The others are averaged in, and the mean is unsound if they are the majority.", "By our own rule, a cell is partly crystallised if its cations' strongest Bragg peak is over half a perfect crystal's. Glassy ones have 0.15 to 0.4 of it, and some lie between.", "The hybrid's gaps of these glasses can miss those of real films by about 2 eV either way. Silica's is 9.9 eV against a measured 8.9 (Afanas'ev and Stesmans, 2000).", "The quick quench leaves defects in some films, such as molecules of water, or silicon with under four anions."], "against_photoemission": "This very pair wasn't compared. In the check's SiO₂ on monolayer MoS₂, the insulator's conduction edge over the channel's valence edge is 1.41 eV above one group's measured value. In the check's SiO₂ on multilayer MoS₂, the insulator's conduction edge over the channel's valence edge is 0.97 eV above one group's measured value. This design may miss by another amount.", "percent_of_stacks_with_a_gap": 100.0, "channel_gap_ev": 2.088, "values": {"electron_barrier_ev": 3.358, "hole_barrier_ev": 4.98, "insulator_gap_ev": 10.426, "density_g_cm3": 1.89, "optical_permittivity": 2.024}, "standard_errors_of_sampling": {"electron_barrier_ev": 0.135, "hole_barrier_ev": 0.145, "insulator_gap_ev": 0.081, "density_g_cm3": 0.034, "optical_permittivity": 0.024}, "standard_deviation_between_stacks_ev": 0.526, "with_the_glass_edges_from": {"r2scan": {"electron_barrier_ev": 2.266, "hole_barrier_ev": 2.187}, "hse06": {"electron_barrier_ev": 2.436, "hole_barrier_ev": 3.09}, "dielectric_dependent_pbe0_at_rest": {"electron_barrier_ev": 3.544, "hole_barrier_ev": 5.236}}, "partly_crystallised_but_counted_with_the_rest": {"stacks": "0 of 16", "cells_of_the_glass": "0 of 6"}, "estimate_for_four_sheets": {"how": "No such stack was calculated. Four free sheets' edges are placed by the potentials at their outermost sheet's atoms, in the monolayer's line-up. They are from a 6×6 k-mesh, which can widen the gap by about 0.1 eV.", "electron_barrier_ev": 3.366, "hole_barrier_ev": 5.52, "channel_gap_ev": 1.541}, "definitions": "The barrier for holes is the channel's valence edge less the insulator's, and that for electrons is the insulator's conduction edge less the channel's. By our own rule, the glass's valence edge passes over one filled level for every 20 anions, which in oxides usually puts it 0.2 to 0.7 eV under the highest, and with nitrogen can put it further. Its conduction edge passes over up to as many empty levels that are spread over fewer than ten atoms.", "run_times": ["r²SCAN and HSE06 on the channel in our DFT code, 2 runs (3 to 12 atoms): 8 to 30 s each on 16 vCPUs (AMD EPYC, Intel Xeon).", "melt, quench and vibrations of the glass with PET-MAD, 6 runs (121 atoms): 1,122 to 1,188 s each on 4 vCPUs (Intel Xeon).", "r²SCAN relaxation of the glass in our DFT code, 6 runs (121 atoms): 136 to 361 s each on 16 vCPUs (AMD EPYC, Intel Xeon).", "levels of the glass in our DFT code, once with HSE06 and twice with dielectric-dependent PBE0, 6 runs (121 atoms): 180 to 384 s each on 16 vCPUs (AMD EPYC, Intel Xeon).", "melt and quench of the film with PET-MAD, 16 runs (144 atoms): 897 to 1,609 s each on 4 vCPUs (AMD EPYC, Intel Xeon).", "relaxation of the sheet on the film with PET-MAD and D3, 16 runs (180 atoms): 294 to 1,223 s each on 4 vCPUs (AMD EPYC, Intel Xeon).", "r²SCAN+rVV10 relaxation of the stack in our DFT code, 16 runs (180 atoms): 64 to 187 s each on 16 vCPUs (AMD EPYC, Intel Xeon)."]}